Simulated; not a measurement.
{"molecule": "Nb(NtBu)Br3", "what": "How tribromo(tert-butylimido)niobium ionises, takes up an electron and breaks into ions, in the gas", "formula": "C4H9Br3NNb", "ligands": {"NtBu": "tert-butylimido"}, "about": "Each species is calculated as one molecule in vacuum, in its lowest form found. Molecules are chosen to fill series, and some have never been made.", "series": ["The ions of M(NtBu)Br3, in the gas", "The ions of Nb(NtBu)X3, in the gas", "The ions of Nb(NtBu)Brₙ, in the gas", "Ions by the loss of NtBu from M(NtBu)Br3, in the gas", "Ions by the loss of NtBu from Nb(NtBu)X3, in the gas", "Ions by the loss of NtBu from Nb(NtBu)Brₙ, in the gas", "Ions by the loss of Br from M(NtBu)Br3, in the gas", "Ions by the loss of X from Nb(NtBu)X3, in the gas", "Ions by the loss of Br from Nb(NtBu)Brₙ, in the gas"], "method": {"program": "PySCF 2.15.1, with density fitting. Our own code converges most of its orbitals, by direct minimisation, moves the atoms, and does some of its sums in a faster order.", "structures": "Relaxed in ωB97X-D3(BJ) and def2-TZVP (def2-SVP on C and H past 12 atoms), with core potentials beyond Kr, and with diffuse s and p functions for an anion. Differences of its forces gave the harmonic vibrations. Hirshfeld's charges and spins rest on spherical, spin-restricted Hartree–Fock atoms in their ground configurations, with fractional fillings.", "search": "A neutral's shapes, conformers and spins were searched with the learned potential OrbMol-v2, and then with DFT. Each ion was relaxed in its likely spins, first in def2-SVP, from the neutral's structure, from forms that the potential proposed and, with up to 8 atoms, from stretched and bent ones. It's the lowest form that any start reached, even if its bonds changed. Other isomers weren't searched for, and may lie lower.", "energies": "Differences of single points on those structures, with all electrons and scalar relativity (X2C), in x2c-TZVPPall with diffuse s, p and d functions (on H, x2c-TZVPall with a diffuse s). Each electronic state is the lowest found in ωB97X-D3(BJ), and the other methods start from it. Open shells are unrestricted, and so is a singlet where that was found to lower it. The main method is ωB97M-V, whose VV10 term is added after convergence, and B2GP-PLYP is a double hybrid. Each species has the spin that is lowest in ωB97M-V, unless all three other functionals put another lower. PBE0, and r²SCAN more so, tend to spread a hole or an extra electron too widely, which makes such ions too stable. An anion counts only if it holds its electron, in ωB97M-V and at its own structure, since the energy of one that doesn't depends on the basis.", "shared_terms": "Every method's value includes the same spin–orbit shift, from two-component X2C with Boettger's screening, in a split-valence basis, with 30% exact and 70% non-collinear Slater exchange, whose spin part is scaled where a transition metal's spin would otherwise change. In tests that scaling itself lowered a state by up to 0.14 eV (2% of an ionisation energy), and which states had it isn't recorded. The shift can also miss much of a degenerate level's lowering, which matters most in small radicals of heavy metals. Adiabatic values and thresholds are for 0 K, with the same unscaled zero-point energies. Vertical ones have none. An affinity is positive where the anion lies below the neutral.", "neutrals_whose_search_was_refined_in_PBE0-D3(BJ)_in_dft": ["Nb(NtBu)Br3", "NbBr3", "Nb(NtBu)Br2"]}, "checks_against_measurements": ["On 24 measured vertical ionisation energies of transition metals' compounds (d⁰ and d¹⁰ halides and oxides, metallocenes and two carbonyls), ωB97M-V is off by a mean of 0.22 eV (2.3%), which passes the limit of 5% that was set beforehand, as do its trends. It had no case like this one, so this counts as unchecked.", "On 23 measured adiabatic ionisation energies of transition metals' compounds (small oxides, carbonyls, Cp compounds and three monofluorides), ωB97M-V is off by a mean of 0.22 eV (2.9%), which passes the limit of 5% that was set beforehand, as do its trends. It had no case like this one, so this counts as unchecked.", "On 36 measured adiabatic electron affinities of transition metals' compounds (mostly oxides and carbonyls, with only two halides), ωB97M-V is off by a mean of 0.20 eV (9.8%), which passes the limit of 12% that was set beforehand, as do its trends. It had no case like this one, so this counts as unchecked.", "On 14 measured vertical detachment energies (two thirds of them of metal halides' closed-shell anions), ωB97M-V is off by a mean of 0.13 eV (2.7%), but that is too few to judge. It gave no value for 1 more. Its mean signed error is -2.0%, and its largest is 0.22 eV. Its differences between related molecules are 17% off, and 5 of the 5 that are clearly not zero have the right sign. The other methods' mean errors are PBE0-D3(BJ) 11.1% on 14, r²SCAN-D4 15.0% on 14, B2GP-PLYP-D3(BJ) 5.4% on 14, CCSD(T) 1.2% on 14.", "On 16 measured thresholds of dissociative ionisation (of halomethanes, three hydrides and three carbonyls), ωB97M-V is off by a mean of 0.25 eV (2.1%), which passes the limit of 3% that was set beforehand, as do its trends. It had no case like this one, so this counts as unchecked.", "Vertical affinities and the other thresholds have no check of their own."], "check_of_the_search": "120 of these molecules, of up to 25 atoms, were drawn at random and calculated again from other starts, with twice the search. Of 63 main-group ones, 59 kept their ionisation energies and adiabatic affinity within 0.05 eV (about 0.5% of an ionisation energy), and in 1 a value changed by over 0.2 eV or only one search found the ion. Of 57 with a transition metal, 54 kept their ionisation energies and adiabatic affinity within 0.05 eV (about 0.5% of an ionisation energy), and in none a value changed by over 0.2 eV or only one search found the ion.", "check_in_a_second_code": "Psi4 1.11 repeated ωB97M-V's single points for 56 small molecules drawn at random, from its own first guess and with no search for the electronic state. Of 99 adiabatic ionisation energies and affinities, 88 agree within 0.02 eV (about 0.2% of an ionisation energy, or 1% of an affinity), and 9 differ by over 0.1 eV. In 8 of those Psi4's total energies are the higher, as they would be if it stopped in a higher state. The median difference is 0.3 meV. ", "doubts": ["Some of these results are doubtful; see the notes after them."], "ionisation": {"vertical_ionisation_energy": {"eV": {"ωB97M-V": 9.72, "PBE0-D3(BJ)": 9.35, "r²SCAN-D4": 9.13, "B2GP-PLYP-D3(BJ)": 9.8}, "agreement": "They agree on its sign, and span 0.67 eV (7% of ωB97M-V's).", "of_which_eV": {"spin–orbit": -0.03}}, "adiabatic_ionisation_energy": {"eV": {"ωB97M-V": 9.26, "PBE0-D3(BJ)": 8.97, "r²SCAN-D4": 8.79, "B2GP-PLYP-D3(BJ)": 9.34}, "agreement": "They agree on its sign, and span 0.55 eV (6% of ωB97M-V's).", "of_which_eV": {"zero-point": -0.04, "spin–orbit": -0.01}}, "the_ion's_relaxation_from_the_neutral's_structure_in_ωB97M-V_eV": -0.43, "the_orbital_that_is_emptied_in_ωB97M-V": {"percent_on": {"N 2p": 40, "Br 4p": 34, "Nb 4d": 11, "C 2p": 11}, "rms_radius_Å": 2.2, "without_that_electron_it_is_a": "doublet"}}, "attachment": {"vertical_electron_affinity": {"eV": {"ωB97M-V": 1.47, "PBE0-D3(BJ)": 1.32, "r²SCAN-D4": 1.16, "B2GP-PLYP-D3(BJ)": 1.08}, "agreement": "They agree on its sign, and span 0.39 eV (27% of ωB97M-V's).", "of_which_eV": {"spin–orbit": 0.0}}, "adiabatic_electron_affinity": {"eV": {"ωB97M-V": 2.01, "PBE0-D3(BJ)": 1.81, "r²SCAN-D4": 1.7, "B2GP-PLYP-D3(BJ)": 1.62}, "agreement": "They agree on its sign, and span 0.39 eV (19% of ωB97M-V's).", "of_which_eV": {"zero-point": 0.04, "spin–orbit": 0.0}}, "anion's_vertical_detachment_energy": {"eV": {"ωB97M-V": 2.4, "PBE0-D3(BJ)": 2.2, "r²SCAN-D4": 2.01, "B2GP-PLYP-D3(BJ)": 1.95}, "agreement": "They agree on its sign, and span 0.45 eV (19% of ωB97M-V's).", "of_which_eV": {"spin–orbit": -0.01}}, "the_ion's_relaxation_from_the_neutral's_structure_in_ωB97M-V_eV": -0.5, "the_extra_electron's_orbital_in_the_relaxed_anion_in_ωB97M-V": {"percent_on": {"Nb 4d": 70, "Br 4p": 21, "beyond the free atoms' filled and partly filled shells": 5}, "rms_radius_Å": 1.7, "without_that_electron_it_is_a": "singlet"}}, "breaking": {"a_threshold_is": "The least energy that an electron has to bring, for two parts at rest in their lowest forms. An ion can appear later than that, since no barrier or rate of breaking is calculated, and attachment happens only at the molecule's resonances, which aren't calculated either. A negative threshold means that the step gives out energy. To break a bond into neutrals or an ion pair, an electron usually has to excite the molecule first, which can take several eV more than the energy given. Only the breaks that are listed were calculated, and another, such as one within a ligand or the loss of H2 or HX, may need less.", "breaks": [{"parts": [{"species": "NbBr3", "name": "niobium tribromide", "spins": {"NbBr3": "triplet", "NbBr3⁺": "doublet", "NbBr3⁻": "quartet"}, "in_ωB97M-V_eV": {"adiabatic ionisation energy": 7.91, "adiabatic electron affinity": 2.39}}, {"species": "NtBu", "name": "tert-butylnitrene", "spins": {"NtBu": "triplet", "NtBu⁺": "doublet", "NtBu⁻": "doublet"}, "in_ωB97M-V_eV": {"adiabatic ionisation energy, to NtBu⁺ (rearranged)": 6.0, "adiabatic electron affinity": 0.28}, "notes": ["NtBu⁺ has 1 stretched or broken C–C bond (2.60 Å) and 1 new C–N contact at a bonding distance (1.42 Å)."]}], "thresholds": [{"bond dissociation energy at 0 K": "Nb(NtBu)Br3 → NbBr3 + NtBu", "eV": {"ωB97M-V": 5.47, "PBE0-D3(BJ)": 5.51, "r²SCAN-D4": 5.58, "B2GP-PLYP-D3(BJ)": 6.2}, "agreement": "They agree on its sign, and span 0.73 eV (13% of ωB97M-V's).", "of_which_eV": {"zero-point": -0.13, "spin–orbit": -0.01}}, {"dissociative ionisation": "e⁻ + Nb(NtBu)Br3 → NbBr3⁺ + NtBu + 2 e⁻", "eV": {"ωB97M-V": 13.38, "PBE0-D3(BJ)": 13.26, "r²SCAN-D4": 13.19, "B2GP-PLYP-D3(BJ)": 13.78}, "agreement": "They agree on its sign, and span 0.59 eV (4% of ωB97M-V's).", "of_which_eV": {"zero-point": -0.11, "spin–orbit": -0.01}, "dissociation_energy_of_Nb(NtBu)Br3⁺_into_these_in_ωB97M-V_eV": 4.12}, {"dissociative ionisation": "e⁻ + Nb(NtBu)Br3 → NbBr3 + NtBu⁺ (rearranged) + 2 e⁻", "eV": {"ωB97M-V": 11.47, "PBE0-D3(BJ)": 11.43, "r²SCAN-D4": 11.48, "B2GP-PLYP-D3(BJ)": 12.2}, "agreement": "They agree on its sign, and span 0.77 eV (7% of ωB97M-V's).", "of_which_eV": {"zero-point": -0.13, "spin–orbit": -0.01}, "dissociation_energy_of_Nb(NtBu)Br3⁺_into_these_in_ωB97M-V_eV": 2.21}, {"dissociative attachment": "e⁻ + Nb(NtBu)Br3 → NbBr3⁻ + NtBu", "eV": {"ωB97M-V": 3.08, "PBE0-D3(BJ)": 3.22, "r²SCAN-D4": 3.39, "B2GP-PLYP-D3(BJ)": 3.99}, "agreement": "They agree on its sign, and span 0.91 eV (30% of ωB97M-V's).", "of_which_eV": {"zero-point": -0.14, "spin–orbit": 0.01}, "dissociation_energy_of_Nb(NtBu)Br3⁻_into_these_in_ωB97M-V_eV": 5.1}, {"dissociative attachment": "e⁻ + Nb(NtBu)Br3 → NbBr3 + NtBu⁻", "eV": {"ωB97M-V": 5.19, "PBE0-D3(BJ)": 5.31, "r²SCAN-D4": 5.29, "B2GP-PLYP-D3(BJ)": 5.95}, "agreement": "They agree on its sign, and span 0.76 eV (15% of ωB97M-V's).", "of_which_eV": {"zero-point": -0.21, "spin–orbit": -0.01}, "dissociation_energy_of_Nb(NtBu)Br3⁻_into_these_in_ωB97M-V_eV": 7.21}, {"ion pair": "e⁻ + Nb(NtBu)Br3 → NbBr3⁻ + NtBu⁺ (rearranged) + e⁻", "eV": {"ωB97M-V": 9.09, "PBE0-D3(BJ)": 9.14, "r²SCAN-D4": 9.29, "B2GP-PLYP-D3(BJ)": 10.0}, "agreement": "They agree on its sign, and span 0.91 eV (10% of ωB97M-V's).", "of_which_eV": {"zero-point": -0.14, "spin–orbit": 0.01}}]}, {"parts": [{"species": "Nb(NtBu)Br2", "name": "dibromo(tert-butylimido)niobium", "spins": {"Nb(NtBu)Br2": "doublet", "Nb(NtBu)Br2⁺": "singlet", "Nb(NtBu)Br2⁻": "triplet"}, "in_ωB97M-V_eV": {"adiabatic ionisation energy": 7.59, "adiabatic electron affinity": 1.86}}, {"species": "Br", "name": "bromine atom", "spins": {"Br": "doublet", "Br⁺": "triplet", "Br⁻": "singlet"}, "in_ωB97M-V_eV": {"adiabatic ionisation energy": 11.71, "adiabatic electron affinity": 3.23}}], "thresholds": [{"bond dissociation energy at 0 K": "Nb(NtBu)Br3 → Nb(NtBu)Br2 + Br", "eV": {"ωB97M-V": 3.76, "PBE0-D3(BJ)": 3.93, "r²SCAN-D4": 4.03, "B2GP-PLYP-D3(BJ)": 4.13}, "agreement": "They agree on its sign, and span 0.37 eV (10% of ωB97M-V's).", "of_which_eV": {"zero-point": -0.04, "spin–orbit": -0.15}}, {"dissociative ionisation": "e⁻ + Nb(NtBu)Br3 → Nb(NtBu)Br2⁺ + Br + 2 e⁻", "eV": {"ωB97M-V": 11.35, "PBE0-D3(BJ)": 11.37, "r²SCAN-D4": 11.42, "B2GP-PLYP-D3(BJ)": 11.4}, "agreement": "They agree on its sign, and span 0.07 eV (1% of ωB97M-V's).", "of_which_eV": {"zero-point": -0.02, "spin–orbit": -0.15}, "dissociation_energy_of_Nb(NtBu)Br3⁺_into_these_in_ωB97M-V_eV": 2.08}, {"dissociative ionisation": "e⁻ + Nb(NtBu)Br3 → Nb(NtBu)Br2 + Br⁺ + 2 e⁻", "eV": {"ωB97M-V": 15.47, "PBE0-D3(BJ)": 15.68, "r²SCAN-D4": 15.85, "B2GP-PLYP-D3(BJ)": 15.8}, "agreement": "They agree on its sign, and span 0.38 eV (2% of ωB97M-V's).", "of_which_eV": {"zero-point": -0.04, "spin–orbit": -0.2}, "dissociation_energy_of_Nb(NtBu)Br3⁺_into_these_in_ωB97M-V_eV": 6.21}, {"dissociative attachment": "e⁻ + Nb(NtBu)Br3 → Nb(NtBu)Br2⁻ + Br", "eV": {"ωB97M-V": 1.9, "PBE0-D3(BJ)": 2.15, "r²SCAN-D4": 2.32, "B2GP-PLYP-D3(BJ)": 2.51}, "agreement": "They agree on its sign, and span 0.61 eV (32% of ωB97M-V's).", "of_which_eV": {"zero-point": -0.08, "spin–orbit": -0.14}, "dissociation_energy_of_Nb(NtBu)Br3⁻_into_these_in_ωB97M-V_eV": 3.91}, {"dissociative attachment": "e⁻ + Nb(NtBu)Br3 → Nb(NtBu)Br2 + Br⁻", "eV": {"ωB97M-V": 0.53, "PBE0-D3(BJ)": 0.67, "r²SCAN-D4": 0.71, "B2GP-PLYP-D3(BJ)": 0.89}, "agreement": "They agree on its sign, and span 0.36 eV (68% of ωB97M-V's).", "of_which_eV": {"zero-point": -0.04, "spin–orbit": 0.0}, "dissociation_energy_of_Nb(NtBu)Br3⁻_into_these_in_ωB97M-V_eV": 2.54}, {"ion pair": "e⁻ + Nb(NtBu)Br3 → Nb(NtBu)Br2⁺ + Br⁻ + e⁻", "eV": {"ωB97M-V": 8.12, "PBE0-D3(BJ)": 8.1, "r²SCAN-D4": 8.09, "B2GP-PLYP-D3(BJ)": 8.17}, "agreement": "They agree on its sign, and span 0.08 eV (1% of ωB97M-V's).", "of_which_eV": {"zero-point": -0.02, "spin–orbit": 0.0}}]}], "notes": ["In ωB97M-V the lowest dissociative ionisation here is e⁻ + Nb(NtBu)Br3 → Nb(NtBu)Br2⁺ + Br + 2 e⁻, at 11.35 eV. It's the lowest in the other methods too.", "In ωB97M-V the lowest dissociative attachment here is e⁻ + Nb(NtBu)Br3 → Nb(NtBu)Br2 + Br⁻, at 0.53 eV. It's the lowest in the other methods too."]}, "structures": [{"species": "Nb(NtBu)Br3", "spin": "singlet", "in_ωB97X-D3(BJ)": {"parts": [{"part": "Nb", "count": 1, "Hirshfeld_charge_e": 0.64}, {"part": "NtBu", "count": 1, "distances_Å": {"Nb–N": 1.705}, "Hirshfeld_charge_e": -0.11}, {"part": "Br", "count": 3, "distances_Å": {"Nb–Br": 2.433}, "Hirshfeld_charge_e": -0.18}], "angles_degrees": {"Br–Nb–Br": [113], "Br–Nb–N": [105]}, "zero_point_energy_eV": 3.549, "atoms_Å": "Nb 0.000 0.000 0.000; C 0.791 3.818 -0.257; C -0.447 3.040 -0.717; C -1.705 3.511 0.024; C -0.630 3.136 -2.236; N -0.239 1.643 -0.386; H 0.670 4.888 -0.484; H 0.939 3.704 0.828; H 1.692 3.449 -0.770; H -2.578 2.915 -0.279; H -1.904 4.569 -0.207; H -1.575 3.407 1.112; H 0.260 2.752 -2.758; H -1.502 2.547 -2.559; H -0.785 4.185 -2.532; Br 0.176 -1.150 -2.137; Br -1.961 -0.656 1.281; Br 2.058 -0.064 1.295"}}, {"species": "Nb(NtBu)Br3⁺", "spin": "doublet", "⟨S²⟩_in_ωB97M-V": 0.76, "starts_relaxed": {"by the learned potential": 24, "by DFT": 3}, "in_ωB97X-D3(BJ)": {"parts": [{"part": "Nb", "count": 1, "Hirshfeld_charge_e": 0.73, "Hirshfeld_spin": 0.06}, {"part": "NtBu", "count": 1, "distances_Å": {"Nb–N": 1.821}, "Hirshfeld_charge_e": 0.26, "Hirshfeld_spin": 0.79}, {"part": "Br", "count": 1, "distances_Å": {"Nb–Br": 2.364}, "Hirshfeld_charge_e": 0.0, "Hirshfeld_spin": 0.04}, {"part": "Br", "count": 1, "distances_Å": {"Nb–Br": 2.355}, "Hirshfeld_charge_e": 0.04, "Hirshfeld_spin": 0.11}, {"part": "Br", "count": 1, "distances_Å": {"Nb–Br": 2.37}, "Hirshfeld_charge_e": -0.02, "Hirshfeld_spin": 0.0}], "angles_degrees": {"Br–Nb–Br": [110, 113, 116], "Br–Nb–N": [105, 106, 107]}, "zero_point_energy_eV": 3.505, "atoms_Å": "Nb 0.000 0.000 0.000; C 3.288 1.769 1.542; C 3.107 0.527 0.657; C 3.408 -0.780 1.496; C 3.977 0.545 -0.609; N 1.758 0.345 0.328; H 4.336 1.832 1.869; H 3.046 2.679 0.974; H 2.643 1.718 2.431; H 2.783 -0.820 2.398; H 3.259 -1.681 0.886; H 4.466 -0.703 1.787; H 3.738 1.428 -1.220; H 5.036 0.600 -0.320; H 3.820 -0.361 -1.211; Br -0.119 -2.273 -0.637; Br -0.614 1.553 -1.660; Br -1.166 0.322 2.038"}}, {"species": "Nb(NtBu)Br3⁻", "spin": "doublet", "⟨S²⟩_in_ωB97M-V": 0.76, "starts_relaxed": {"by the learned potential": 24, "by DFT": 3}, "in_ωB97X-D3(BJ)": {"parts": [{"part": "Nb", "count": 1, "Hirshfeld_charge_e": 0.49, "Hirshfeld_spin": 0.84}, {"part": "NtBu", "count": 1, "distances_Å": {"Nb–N": 1.742}, "Hirshfeld_charge_e": -0.38, "Hirshfeld_spin": -0.03}, {"part": "Br", "count": 2, "distances_Å": {"Nb–Br": 2.546}, "Hirshfeld_charge_e": -0.38, "Hirshfeld_spin": 0.08}, {"part": "Br", "count": 1, "distances_Å": {"Nb–Br": 2.543}, "Hirshfeld_charge_e": -0.35, "Hirshfeld_spin": 0.03}], "angles_degrees": {"Br–Nb–Br": [96, 115, 116], "Br–Nb–N": [105, 106, 115]}, "zero_point_energy_eV": 3.508, "atoms_Å": "Nb 0.000 0.000 0.000; C 0.426 4.048 -0.222; C -0.347 2.975 -1.006; C -1.854 3.272 -0.972; C 0.150 2.914 -2.458; N -0.124 1.693 -0.391; H 0.268 5.049 -0.660; H 0.095 4.064 0.828; H 1.505 3.823 -0.236; H -2.405 2.468 -1.484; H -2.079 4.234 -1.464; H -2.209 3.315 0.070; H 1.218 2.645 -2.481; H -0.400 2.138 -3.011; H 0.013 3.885 -2.966; Br 1.420 -1.060 -1.828; Br -2.210 -1.014 -0.753; Br 0.677 -0.520 2.396"}}], "notes_on_the_results": {"doubts": ["The double hybrid lies 0.72 eV outside the other functionals' range for e⁻ + Nb(NtBu)Br3 → NbBr3 + NtBu⁺ (rearranged) + 2 e⁻ (and over 0.6 eV for 3 more thresholds). Either side may be wrong, as where one determinant describes a species badly."]}, "run_times": ["ωB97X-D3(BJ) relaxations of a neutral species, with its vibrations, and its single points in four functionals and with spin–orbit coupling, and its ions at that structure, its Hartree–Fock orbitals and its dipole in small fields, in PySCF (18 atoms): 1,892 s on 16 vCPUs (AMD EPYC).", "search over the ions' shapes, conformers and spins, with the learned potential OrbMol-v2, 4 runs (4 to 18 atoms): 23 to 147 s each on 4 vCPUs (AMD EPYC, Intel Xeon).", "ωB97X-D3(BJ) relaxations of a cation, with its vibrations, and its single points in four functionals and with spin–orbit coupling, in PySCF (18 atoms): 2,207 s on 16 vCPUs (AMD EPYC).", "ωB97X-D3(BJ) relaxations of an anion, with its vibrations, and its single points in four functionals and with spin–orbit coupling, in PySCF (18 atoms): 5,260 s on 16 vCPUs (AMD EPYC).", "ωB97X-D3(BJ) relaxations of a neutral species, with its vibrations, and its single points in four functionals and with spin–orbit coupling, and its ions at that structure, its Hartree–Fock orbitals and its dipole in small fields, in PySCF, 2 runs (4 to 17 atoms): 1,006 to 3,077 s each on 8 vCPUs (AMD EPYC).", "ωB97X-D3(BJ) relaxations of a cation, with its vibrations, and its single points in four functionals and with spin–orbit coupling, in PySCF, 2 runs (4 to 17 atoms): 879 to 2,538 s each on 8 vCPUs (AMD EPYC).", "ωB97X-D3(BJ) relaxations of an anion, with its vibrations, and its single points in four functionals and with spin–orbit coupling, in PySCF, 2 runs (4 to 17 atoms): 1,317 to 4,645 s each on 8 vCPUs (AMD EPYC).", "search over shapes, conformers and spins, with the learned potential OrbMol-v2 (14 atoms): 24 s on 4 vCPUs (AMD EPYC).", "ωB97X-D3(BJ) relaxations of a neutral species, with its vibrations, and its single points in four functionals and with spin–orbit coupling, and its ions at that structure, its Hartree–Fock orbitals and its dipole in small fields, in PySCF, 2 runs (1 to 14 atoms): 18 to 732 s each on 4 vCPUs (AMD EPYC).", "ωB97X-D3(BJ) relaxations of a cation, with its vibrations, and its single points in four functionals and with spin–orbit coupling, in PySCF, 2 runs (1 to 14 atoms): 17 to 588 s each on 4 vCPUs (AMD EPYC).", "ωB97X-D3(BJ) relaxations of an anion, with its vibrations, and its single points in four functionals and with spin–orbit coupling, in PySCF, 2 runs (1 to 14 atoms): 22 to 656 s each on 4 vCPUs (AMD EPYC)."]}